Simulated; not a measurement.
{"formula": "Hf3NbMn4", "space_group": "Pmmm", "property": "orbital make-up of the electronic states", "method": {"name": "r²SCAN, with Löwdin's projections of the states", "program": "our DFT code", "known_error": "In our tests on 61 crystals, our DFT code and VASP agreed within 0.05 eV on a centre and 1 point on a share nine times in ten, but another choice of orbitals often changes a share by 10 to 60% of itself, and typically moves a centre by 0.1 eV, or by 0.3 for an early metal's d and 0.7 for a metal's p."}, "notes": ["Our DFT code projects the states on free atoms' orbitals, made orthogonal by Löwdin's method, and our own script averages over energy, so counts and shares are approximate.", "A shell's centre is the mean energy of the middle 80% of its filled states, over all its element's atoms, and its marks are the means around their 10% and 90% points. Its count includes its share of the bonds, so a formally empty shell has one too.", "Energies are from the Fermi level, and states are counted down to −12 eV, or −17 for Hf 5d and Nb 4d. A shell may have gaps between its marks, so its centre is a mean and needn't be a level. Weight in a distant band can pull a mark far out, and the centre too.", "Densities of states are of both spins, and are converged to about 5%, except beside narrow peaks and in dips. Those at the Fermi level are averaged over about 0.1 eV, so beside a steep edge they take in its tail.", "The rest of the states lies in shells that aren't named, such as most elements' outer s, or in no orbital, as between the atoms. Most metals' empty p shells aren't projected on, so their neighbours' counts and shares take in part of that weight.", "These states are calculated without spin–orbit coupling, which would split Hf 5d.", "The remaining notes are on the crystal's structure and ground state.", "r²SCAN can give a metal moments that are too large, or that the real one lacks, and can choose the wrong order.", "r²SCAN's large moments on Mn made several metals' volumes over 5% too large in our tests."], "caution": "The crystal's structure or ground state is in some doubt; see the notes after the results.", "values": {"filled_shells": {"Hf 5d": {"electrons_per_atom": 3.2, "centre_eV": -2.12, "lower_mark_eV": -3.9, "upper_mark_eV": -0.5}, "Nb 4d": {"electrons_per_atom": 4.4, "centre_eV": -2.3, "lower_mark_eV": -4.0, "upper_mark_eV": -0.6}, "Mn 3d": {"electrons_per_atom": 5.8, "centre_eV": -2.1, "lower_mark_eV": -3.5, "upper_mark_eV": -0.5}}, "states_at_the_fermi_level_per_eV_per_atom": 0.83, "mean_states_per_eV_per_atom_in_ranges_from_the_fermi_level": {"−1.5 to 0 eV": 1.17, "−0.3 to 0 eV": 0.9, "0 to 0.3 eV": 0.89, "0 to 1.5 eV": 0.82}, "shares_at_the_fermi_level_percent": {"Mn 3d": 48, "Hf 5d": 26, "Nb 4d": 8, "the rest": 18}, "states_at_the_fermi_level_per_eV_per_atom_of_its_element": {"Hf 5d": 0.58, "Nb 4d": 0.56, "Mn 3d": 0.79}}, "structure": {"cell": {"a": 3.214, "b": 4.564, "c": 9.069}, "sites": [["Hf", "1a", 0, 0, 0], ["Hf", "2r", 0, 0.5, 0.2359], ["Nb", "1c", 0, 0, 0.5], ["Mn", "1f", 0.5, 0.5, 0], ["Mn", "1h", 0.5, 0.5, 0.5], ["Mn", "2s", 0.5, 0, 0.2721]], "relaxed_in": "r²SCAN", "starting_structure": "a calculated one from the Alexandria database"}, "ground_state": {"method": "r²SCAN", "program": "our DFT code", "energy_above_hull_meV_per_atom": 158, "magnetic_order": "ferrimagnetic", "kind_of_order_is_decided_in_this_method": false}, "notes_on_the_results": {"notes": ["Within 1.5 eV of the Fermi level the density of states, per eV and atom and averaged over about 0.1 eV, is highest (1.55) at −1.00 eV. Within 1.5 eV of the Fermi level it is lowest (0.69) at +1.35 eV.", "The remaining notes are on the crystal's structure and ground state.", "The magnetic order is undecided, since the lowest states are too close to rank with confidence."]}, "run_times": {"this_property": ["Our DFT code, r²SCAN single point with density of states (8 atoms, 352 k-points, 2,400-point k-mesh for the density of states, spin-polarised): 2.0 min on 16 vCPUs (Intel Xeon)."]}}